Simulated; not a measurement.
{"formula": "Na3LiRu2O6", "space_group": "C2/m", "property": "Bader charges", "method": {"name": "r²SCAN, with Bader's analysis of the density", "program": "our DFT code", "known_error": "In our tests on over 100 crystals, our DFT code's and VASP's mean charges of an element differed by 0.01 e in the median, and by about 0.3 e at most, in perchlorates, where our DFT code's match a calculation with all the electrons."}, "notes": ["A Bader charge is not an oxidation state: in a salt it's usually smaller, and in an alloy it also counts how the atoms share the space.", "Our own script averages the atoms' charges, and gives any maximum of the density on a bond between two like atoms of a non-metal or metalloid to those atoms.", "The remaining notes are on the crystal's structure and ground state.", "r²SCAN can choose the wrong magnetic order, or give one to a crystal that really has none."], "caution": "The crystal's structure or ground state is in some doubt; see the notes after the results.", "values": {"mean_charges_e": {"Na": 0.87, "Li": 0.9, "Ru": 1.78, "O": -1.18}, "mean_basin_volumes_Å3": {"Na": 7.5, "Li": 3.0, "Ru": 11.1, "O": 13.2}}, "structure": {"cell": {"a": 5.339, "b": 9.101, "c": 5.534, "beta": 108.8}, "sites": [["Na", "2a", 0, 0, 0], ["Na", "4g", 0, 0.3403, 0], ["Li", "2d", 0, 0.5, 0.5], ["Ru", "4h", 0, 0.1683, 0.5], ["O", "4i", 0.215, 0, 0.7034], ["O", "8j", 0.2416, 0.3223, 0.7045]], "relaxed_in": "r²SCAN", "starting_structure": "a calculated one from the Open Quantum Materials Database"}, "ground_state": {"method": "r²SCAN", "program": "our DFT code", "energy_above_hull_meV_per_atom": 0, "magnetic_order": "antiferromagnetic"}, "notes_on_the_results": {"notes": ["The remaining notes are on the crystal's structure and ground state.", "In its magnetic order, a distortion strains the crystal by up to 1.4% and shifts atoms by up to 0.04 Å, which is averaged out in the structure that is given.", "Without a U, the gap in r²SCAN of a compound with moments on an open d shell can be several times too narrow.", "The ground state leaves out spin–orbit coupling, which is strong on Ru, and can change or remove the moments, and with them the order and any gap."]}, "run_times": {"this_property": ["Our DFT code, r²SCAN single point with Bader charges (24 atoms, 144 k-points, spin-polarised): 31 s on 16 vCPUs (AMD EPYC)."]}}